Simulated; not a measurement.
{"formula": "BaLaMnO4", "space_group": "Pnma", "property": "magnetic ordering temperature, exchange couplings and magnons", "method": {"name": "r²SCAN+U (U = 1.7 eV on Mn) fit to collinear orders' energies, with a classical Monte Carlo", "program": "The DFT code and UppASD 6.0.2", "known_error": "On oxides and fluorides with a U it was mostly too low, and came within a quarter of the measured ordering temperature for 7 of 9 in our first test but only 1 of 11 in a second, where it gave 0.1 to 2 times the measured one, and it was far too high for a ferromagnetic iodide."}, "notes": ["The couplings are from the energies of collinear orders, with the relaxed crystal held. 20 runs were made, in cells of up to 56 atoms. The k-meshes have 12 to 24 points.", "The magnons are from linear spin-wave theory without anisotropy.", "The Curie–Weiss temperature is much rougher than an ordering temperature, and can have the wrong sign where couplings compete.", "A coupling's neighbours are the number of such pairs that an atom of its first site has, on average.", "With the same couplings, quantum spins S would have mean-field and Curie–Weiss temperatures (S + 1)/S times as large as these classical ones.", "With a U the couplings and magnons may still be too strong. Classical spins order too low, which can hide that in the temperature.", "The remaining notes are on the crystal's structure and ground state.", "In our tests on oxides, the gap in r²SCAN with a U missed measured ones by 0.5 eV on average, and was about as often too wide as too narrow.", "r²SCAN+U can choose the wrong magnetic order, or give one to a crystal that really has none."], "caution": "The crystal's structure or ground state is in some doubt; see the notes after the results.", "structure": {"cell": {"a": 6.965, "b": 5.745, "c": 10.289}, "sites": [["Ba", "4c", 0.1559, 0.25, 0.4249], ["La", "4c", 0.0087, 0.25, 0.7911], ["Mn", "4c", 0.1683, 0.25, 0.0778], ["O", "4a", 0, 0, 0], ["O", "4c", 0.3453, 0.25, 0.9183], ["O", "8d", 0.2214, 0.5198, 0.6827]], "relaxed_in": "r²SCAN+U (U = 1.7 eV on Mn)", "starting_structure": "a guess, made by putting other elements into another crystal's structure, and relaxing or resizing it with learned potentials"}, "values": {"neel_temperature_K": 25, "mean_field_temperature_K": 48, "curie_weiss_temperature_K": -64, "model_keeps_the_order": true, "magnon_bandwidth_meV": 6.1, "fastest_magnon_speed_km_per_s": 2.9, "slowest_magnon_speed_km_per_s": 1.4, "mean_spins_with_what_they_induce_μB": {"Mn": 4.0}, "chief_couplings": [{"pair": "Mn–Mn", "distance_Å": 4.04, "neighbours": 2, "spins": "opposed", "J_meV": -4.47}, {"pair": "Mn–Mn", "distance_Å": 4.97, "neighbours": 2, "spins": "opposed", "J_meV": -2.52}, {"pair": "Mn–Mn", "distance_Å": 5.67, "neighbours": 2, "spins": "opposed", "J_meV": -0.78}, {"pair": "Mn–Mn", "distance_Å": 5.74, "neighbours": 2, "spins": "parallel", "J_meV": -0.36}, {"pair": "Mn–Mn", "distance_Å": 6.0, "neighbours": 4, "spins": "parallel", "J_meV": -0.35}, {"pair": "Mn–Mn", "distance_Å": 7.59, "neighbours": 4, "spins": "opposed", "J_meV": 0.21}, {"pair": "Mn–Mn", "distance_Å": 7.59, "neighbours": 2, "spins": "opposed", "J_meV": 0.13}]}, "ground_state": {"method": "r²SCAN+U", "program": "dft", "energy_above_hull_meV_per_atom": 0, "magnetic_order": "antiferromagnetic"}, "notes_on_the_results": {"notes": ["They are fitted to E = −Σ J e·e over pairs of unit vectors, so a positive J favours parallel spins. There are 8 couplings, out to 7.6 Å, which take in those of longer bonds. Of the couplings, 1 is too small to tell from none, and taken as none. The fit misses the energies by 0.03 meV per spin, where those energies span 14 meV per spin.", "All of one atom's couplings add up to: Mn +12.3 meV. In such a sum each counts as positive where it favours this order. In the model, parallel spins lie 14 meV per spin above this order, with the structure held.", "In the model this order is stable against every small turn, so no spiral, canting or other order lies lower.", "The remaining notes are on the crystal's structure and ground state.", "In rougher runs, whose k-points may differ, another magnetic order lies only 1.7 meV per Mn above the one that is given, and has a gap in r²SCAN+U that is about 0.4 eV narrower."]}, "run_times": {"this_property": ["r²SCAN+U single point, 3 runs (28 atoms, 24 k-points, spin-polarised): 48 to 80 s each on 4 vCPUs (Intel Xeon), summing to 3.2 min.", "r²SCAN+U single point, 17 runs (spin-polarised): from 12 s (56 atoms, 12 k-points) to 56 s (56 atoms, 16 k-points) on 16 vCPUs, summing to 8.9 min.", "UppASD, classical Heisenberg Monte Carlo temperature scan with the model's ground state and spin waves (4 spins and 36 couplings per cell, supercells of some thousands of spins): 19 s on 16 vCPUs (AMD EPYC).", "Together these used 2.7 vCPU-hours."]}}